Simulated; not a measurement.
{"formula": "Ba5Bi2O10", "space_group": "Cc", "property": "electric field gradients and quadrupole couplings", "method": {"name": "r²SCAN", "program": "dft", "known_error": "In our tests on 74 crystals, 83 quadrupole couplings of various elements lay typically 10% from the measured ones, and within 25% four times in five, though small ones can be far off."}, "notes": ["The gradients are for atoms at rest. Vzz is the tensor's principal value of largest size. A coupling is the size of eQVzz/h, for the isotope's tabulated quadrupole moment Q (Stone, IAEA, INDC(NDS)-0833, 2021, and for Bi arXiv:2503.19488). A site's number counts its element's sites in the structure's order. The gradients are calculated with harder PAW data than usual, which can change the gradients at elements other than Bi by about a tenth.", "Spin–orbit coupling is left out, which can move the gradients at and beside Bi. In our tests it moved some heavy elements' by next to nothing, and Bi's in Bi₂Se₃ by over half.", "The remaining notes are on the crystal's structure and ground state.", "The gap in r²SCAN is typically 20 to 30% too narrow, by our tests."], "caution": "Some of these results are doubtful; see the notes after them.", "structure": {"cell": {"a": 6.254, "b": 10.869, "c": 18.474, "beta": 88.55}, "sites": [["Ba", "4a", 0, 0.0088, 0], ["Ba", "4a", 0.0223, 0.0145, 0.7442], ["Ba", "4a", 0.0226, 0.3175, 0.8951], ["Ba", "4a", 0.0475, 0.3409, 0.3507], ["Ba", "4a", 0.505, 0.1685, 0.6235], ["Bi", "4a", 0.0241, 0.3473, 0.7042], ["Bi", "4a", 0.4951, 0.1716, 0.0416], ["O", "4a", 0.0899, 0.4811, 0.2439], ["O", "4a", 0.182, 0.2136, 0.4779], ["O", "4a", 0.2532, 0.3829, 0.6112], ["O", "4a", 0.2119, 0.2353, 0.0032], ["O", "4a", 0.2562, 0.2541, 0.7586], ["O", "4a", 0.2699, 0.1843, 0.2745], ["O", "4a", 0.3157, 0.067, 0.1256], ["O", "4a", 0.4463, 0.4184, 0.3729], ["O", "4a", 0.5182, 0.0174, 0.9781], ["O", "4a", 0.4655, 0.3077, 0.132]], "relaxed_in": "r²SCAN", "starting_structure": "a guess, made by putting other elements into another crystal's structure, and relaxing or resizing it with learned potentials"}, "values": {"sites": {"Ba1": {"Vzz_1e21_V_per_m2": 9.42, "asymmetry": 0.3, "isotope": "137Ba", "quadrupole_coupling_size_MHz": 53.8, "highest_NQR_line_MHz": 27.3}, "Ba2": {"Vzz_1e21_V_per_m2": 10.2, "asymmetry": 0.69, "isotope": "137Ba", "quadrupole_coupling_size_MHz": 58.2, "highest_NQR_line_MHz": 31.3}, "Ba3": {"Vzz_1e21_V_per_m2": -18.1, "asymmetry": 0.57, "isotope": "137Ba", "quadrupole_coupling_size_MHz": 103, "highest_NQR_line_MHz": 54.4}, "Ba4": {"Vzz_1e21_V_per_m2": -17.2, "asymmetry": 0.2, "isotope": "137Ba", "quadrupole_coupling_size_MHz": 98.2, "highest_NQR_line_MHz": 49.4}, "Ba5": {"Vzz_1e21_V_per_m2": -11.2, "asymmetry": 0.67, "isotope": "137Ba", "quadrupole_coupling_size_MHz": 64.2, "highest_NQR_line_MHz": 34.4}, "Bi1": {"Vzz_1e21_V_per_m2": 7.32, "asymmetry": 0.98, "isotope": "209Bi", "quadrupole_coupling_size_MHz": 74.6, "highest_NQR_line_MHz": 11.4}, "Bi2": {"Vzz_1e21_V_per_m2": 6.17, "asymmetry": 0.65, "Vzz_axis": "at 52° to its shortest bond (to O)", "isotope": "209Bi", "quadrupole_coupling_size_MHz": 62.9, "highest_NQR_line_MHz": 10.1}, "O1": {"Vzz_1e21_V_per_m2": 9.82, "asymmetry": 0.06, "isotope": "17O", "quadrupole_coupling_size_MHz": 6.08, "highest_NQR_line_MHz": 1.82}, "O2": {"Vzz_1e21_V_per_m2": 10.9, "asymmetry": 0.1, "isotope": "17O", "quadrupole_coupling_size_MHz": 6.76, "highest_NQR_line_MHz": 2.02}, "O3": {"Vzz_1e21_V_per_m2": -7.98, "asymmetry": 0.6, "isotope": "17O", "quadrupole_coupling_size_MHz": 4.94, "highest_NQR_line_MHz": 1.4}, "O4": {"Vzz_1e21_V_per_m2": 9.76, "asymmetry": 0.03, "isotope": "17O", "quadrupole_coupling_size_MHz": 6.04, "highest_NQR_line_MHz": 1.81}, "O5": {"Vzz_1e21_V_per_m2": 11.2, "asymmetry": 0.08, "isotope": "17O", "quadrupole_coupling_size_MHz": 6.93, "highest_NQR_line_MHz": 2.08}, "O6": {"Vzz_1e21_V_per_m2": 11.0, "asymmetry": 0.08, "isotope": "17O", "quadrupole_coupling_size_MHz": 6.81, "highest_NQR_line_MHz": 2.04}, "O7": {"Vzz_1e21_V_per_m2": -8.14, "asymmetry": 0.35, "isotope": "17O", "quadrupole_coupling_size_MHz": 5.04, "highest_NQR_line_MHz": 1.48}, "O8": {"Vzz_1e21_V_per_m2": -2.91, "asymmetry": 0.26, "isotope": "17O", "quadrupole_coupling_size_MHz": 1.8, "highest_NQR_line_MHz": 0.533}, "O9": {"Vzz_1e21_V_per_m2": 10.8, "asymmetry": 0.14, "isotope": "17O", "quadrupole_coupling_size_MHz": 6.71, "highest_NQR_line_MHz": 2.01}, "O10": {"Vzz_1e21_V_per_m2": -8.01, "asymmetry": 0.58, "isotope": "17O", "quadrupole_coupling_size_MHz": 4.96, "highest_NQR_line_MHz": 1.41}}}, "ground_state": {"method": "r²SCAN", "program": "dft", "energy_above_hull_meV_per_atom": 5, "magnetic_order": "none"}, "notes_on_the_results": {"notes": ["By Löwdin's projections, Bi1's p orbital along the axis of Vzz holds 0.58 electrons, and the two across it 0.58 each on average; Bi2's p orbital along the axis of Vzz holds 0.58 electrons, and the two across it 0.58 each on average. These counts move charge from anions to cations, so they compare only between sites with like neighbours, and to about 0.03 electron. In our tests an imbalance of under 0.2 electron followed the gradient poorly.", "Where the asymmetry is near 1, Vzz's sign and axis say little.", "The remaining notes are on the crystal's structure and ground state.", "The crystal's relaxation moved far from the starting structure."]}, "run_times": {"this_property": ["r²SCAN single point with electric field gradients (34 atoms, 75 k-points, 800 eV cutoff): 76 s on 16 vCPUs (AMD EPYC).", "r²SCAN single point (34 atoms, 75 k-points): 37 s on 16 vCPUs (AMD EPYC).", "Together these used 30 vCPU-minutes."]}}